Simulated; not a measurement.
{"formula": "IrPt3", "space_group": "R-3m", "property": "Bader charges", "method": {"name": "r²SCAN, with Bader's analysis of the density", "program": "our DFT code", "known_error": "In our tests on over 100 crystals, our DFT code's and VASP's mean charges of an element differed by 0.01 e in the median, and by about 0.3 e at most, in perchlorates, where our DFT code's match a calculation with all the electrons."}, "notes": ["A Bader charge is not an oxidation state: in a salt it's usually smaller, and in an alloy it also counts how the atoms share the space.", "Our own script averages the atoms' charges, and gives any maximum of the density on a bond between two like atoms of a non-metal or metalloid to those atoms.", "Electrons between the atoms, as in an electride, count as an atom's unless the density has a maximum there.", "The values leave out spin–orbit coupling."], "caution": "The crystal's structure or ground state is in some doubt; see the notes after the results.", "structure": {"cell": {"a": 2.777, "c": 26.973}, "sites": [["Ir", "3a", 0, 0, 0], ["Pt", "3b", 0, 0, 0.5], ["Pt", "6c", 0, 0, 0.2519]], "relaxed_in": "r²SCAN", "starting_structure": "a calculated one from the Alexandria database"}, "values": {"mean_charges_e": {"Ir": 0.11, "Pt": -0.04}, "mean_basin_volumes_Å3": {"Ir": 14.6, "Pt": 15.1}}, "ground_state": {"method": "r²SCAN", "program": "our DFT code", "energy_above_hull_meV_per_atom": 40, "magnetic_order": "none"}, "notes_on_the_results": {"notes": ["The remaining notes are on the crystal's structure and ground state.", "Another structure of this formula, one from Alexandria in space group P4/nmm, lies 29 meV per atom below the crystal."]}, "run_times": {"this_property": ["Our DFT code, r²SCAN single point with Bader charges (4 atoms, 3,456 k-points): 23 s on 4 vCPUs (AMD EPYC)."]}}